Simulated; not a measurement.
{"formula": "Ag7V18O48", "space_group": "P1", "property": "relaxed structure and formation energy", "method": {"name": "r²SCAN+U (U = 1 eV on V)", "program": "dft", "known_error": "On oxides and halides with a U in our tests, it missed measured formation enthalpies by 0.03 eV per atom and volumes by 1% on average. Its competing phases and elements may have used any of our builds. Put on one zero, their energies agreed within 0.13 meV per atom in nine of ten, but about one magnetic run in fifty ended in another state."}, "notes": ["The hull is built from a list of measured and predicted phases of these elements, in the same method. Most of those were relaxed by a learned potential and then loosely by DFT, which in a few left the potential's cell as it was.", "The energies of the metals with a U, and of O₂, F₂ and Cl₂, each have a shift that is fitted to measured formation enthalpies.", "A label such as Ag1 counts that element's sites, in the structure's order.", "The formation energy is relative to fcc Ag, V's fitted energy and O₂'s fitted energy.", "Our list of phases has no other structure of this formula, so none was compared.", "The relaxed crystal is itself among the listed phases, one from the Materials Project.", "In our tests on six oxides and oxyhalides of Ti or V with one d electron, the gap in r²SCAN with a U was 0.1 to 0.7 eV too narrow in three, but about 0.8 too wide in the three whose measured gaps are only 0.1 to 0.2 eV.", "r²SCAN+U can choose the wrong magnetic order, or give one to a crystal that really has none.", "A U can give moments to a compound with one d electron that really has none, as it does the metal SrVO₃, and VO₂, whose ions really pair."], "caution": "Some of these results are doubtful; see the notes after them.", "values": {"formation_energy_eV_per_atom": -2.047, "energy_above_hull_meV_per_atom": 1, "band_gap_eV": 0.34, "density_g_per_cm3": 4.42, "volume_Å3_per_atom": 12.56, "magnetic_order": "ferromagnetic", "kind_of_order_is_decided_in_this_method": false, "net_moment_μB_per_formula_unit": 1.0, "dimensions_of_bonding": 3, "is_polar": true, "nearest_neighbours_Å": {"V–O": 1.6, "Ag–O": 2.22}, "neighbours": {"Ag1, Ag3, Ag4, Ag5, Ag6 and Ag7": "6 O at 2.38 to 2.47 Å [AgO₆ octahedron, angles 82 to 104°]", "Ag2": "4 O (3 at 2.22 to 2.24 and 1 at 2.60 Å) [AgO₄, with angles of 67 to 127°; 2 more O at 3.06 to 3.12 Å]", "V1, V2, V7 and V8": "6 O (1 at 1.60, 4 at 1.82 to 2.04 and 1 at 2.26 to 2.30 Å) [VO₆ octahedron, uneven bonds, angles 72 to 109°]", "V3, V6, V9, V12, V15 and V18": "5 O at 1.63 to 2.02 Å [distorted VO₅ square pyramid]", "V4, V10, V11, V16 and V17": "6 O (5 at 1.62 to 2.10 and 1 at 2.38 to 2.44 Å) [VO₆ octahedron, uneven bonds, angles 75 to 106°]", "V5": "6 O (4 at 1.62 to 1.87, 1 at 2.12 and 1 at 2.44 Å) [VO₆ octahedron, uneven bonds, angles 76 to 106°]", "V13": "6 O (1 at 1.61, 4 at 1.94 to 1.98 and 1 at 2.25 Å) [VO₆ octahedron, uneven bonds, angles 72 to 109°]", "V14": "6 O (1 at 1.60 and 5 at 1.83 to 2.23 Å) [VO₆ octahedron, uneven bonds, angles 73 to 107°]", "O1, O16, O17, O32, O33, O34 and O48": "2 V (1 at 1.71 to 1.73 and 1 at 1.97 to 2.04 Å) (V–O–V 114 to 120°) and 1 Ag at 2.24 to 2.47 Å", "O2 and O15": "2 V at 1.76 to 1.93 Å (121 to 122° apart) and 1 Ag at 2.22 to 2.23 Å", "O3, O5, O12, O19, O21, O28, O30, O35, O37, O44 and O46": "1 V at 1.62 to 1.63 Å and 2 Ag at 2.38 to 2.41 Å", "O4, O13, O20, O29, O36 and O45": "4 V (2 at 1.85 to 1.89 and 2 at 2.23 to 2.44 Å, the nearest two 145 to 149° apart)", "O6, O8, O11, O22, O23, O27, O38 and O43": "3 V at 1.83 to 2.07 Å", "O7, O10, O24, O26, O39 and O42": "1 V at 1.60 to 1.61 Å and 1 Ag at 2.38 to 2.43 Å (V–O–Ag 154 to 160°)", "O9": "3 V (1 at 1.86, 1 at 1.89 and 1 at 2.12 Å, the nearest two 145° apart)", "O14": "1 V at 1.64 Å and 3 Ag (1 at 2.40, 1 at 2.42 and 1 at 2.60 Å)", "O18, O31 and O47": "2 V at 1.74 to 1.86 Å (121° apart)", "O25, O40 and O41": "3 V at 1.82 to 2.10 Å"}, "shortest_distances_of_other_pairs_Å": {"Ag–V": 3.07, "V–V": 3.1, "Ag–Ag": 3.56}, "lowest_mixture_of_other_formulas": [{"formula": "AgV3O8", "space_group": "P2_1/m", "share_of_atoms": 0.986, "formation_energy_eV_per_atom": -2.076, "structure_is_from": "the Materials Project"}, {"formula": "Ag", "share_of_atoms": 0.014}], "energy_above_that_mixture_meV_per_atom": 1}, "structure": {"cell": {"a": 8.198, "b": 10.29, "c": 12.644, "alpha": 66.22, "beta": 82.28, "gamma": 69.97}, "sites": [["Ag", "1a", 0, 0, 0], ["Ag", "1a", 0.038, 0.615, 0.2886], ["Ag", "1a", 0.2891, 0.0743, 0.6405], ["Ag", "1a", 0.3329, 0.6653, 0.0007], ["Ag", "1a", 0.6237, 0.7424, 0.6384], ["Ag", "1a", 0.6646, 0.3292, 0.004], ["Ag", "1a", 0.9563, 0.4056, 0.6409], ["V", "1a", 0.0002, 0.4356, 0.1262], ["V", "1a", 0.287, 0.6358, 0.5151], ["V", "1a", 0.2878, 0.2122, 0.8621], ["V", "1a", 0.3039, 0.7823, 0.2391], ["V", "1a", 0.328, 0.9637, 0.4019], ["V", "1a", 0.3352, 0.5256, 0.7812], ["V", "1a", 0.338, 0.1043, 0.1312], ["V", "1a", 0.6149, 0.303, 0.5115], ["V", "1a", 0.6214, 0.8803, 0.8597], ["V", "1a", 0.6289, 0.4432, 0.2417], ["V", "1a", 0.6618, 0.6299, 0.4017], ["V", "1a", 0.6677, 0.1933, 0.7796], ["V", "1a", 0.6724, 0.772, 0.1237], ["V", "1a", 0.9486, 0.9674, 0.511], ["V", "1a", 0.9546, 0.5467, 0.8597], ["V", "1a", 0.9593, 0.1085, 0.2418], ["V", "1a", 0.9921, 0.2912, 0.4039], ["V", "1a", 1.0014, 0.8601, 0.779], ["O", "1a", 0.0672, 0.9601, 0.6457], ["O", "1a", 0.0804, 0.3954, 0.2767], ["O", "1a", 0.0903, 0.2898, 0.5078], ["O", "1a", 0.1098, 0.1054, 0.3965], ["O", "1a", 0.1127, 0.8671, 0.873], ["O", "1a", 0.116, 0.6658, 0.7809], ["O", "1a", 0.1197, 0.5346, 0.0501], ["O", "1a", 0.1189, 0.2346, 0.1494], ["O", "1a", 0.1659, 0.8332, 0.4958], ["O", "1a", 0.1689, 0.537, 0.5929], ["O", "1a", 0.1745, 0.4069, 0.8599], ["O", "1a", 0.1773, 0.205, 0.7678], ["O", "1a", 0.1744, 0.9626, 0.2503], ["O", "1a", 0.2041, 0.7825, 0.1354], ["O", "1a", 0.2172, 0.6714, 0.3677], ["O", "1a", 0.2197, 0.114, 0.9952], ["O", "1a", 0.4024, 0.626, 0.6469], ["O", "1a", 0.4076, 0.073, 0.2758], ["O", "1a", 0.4253, 0.9599, 0.5069], ["O", "1a", 0.4472, 0.7783, 0.3929], ["O", "1a", 0.4448, 0.5336, 0.8752], ["O", "1a", 0.4485, 0.3331, 0.7817], ["O", "1a", 0.4551, 0.9091, 0.1501], ["O", "1a", 0.4523, 0.2044, 0.0483], ["O", "1a", 0.4994, 0.5023, 0.495], ["O", "1a", 0.4982, 0.2056, 0.594], ["O", "1a", 0.507, 0.0735, 0.8597], ["O", "1a", 0.5108, 0.8727, 0.7656], ["O", "1a", 0.5142, 0.6331, 0.2469], ["O", "1a", 0.5301, 0.4501, 0.136], ["O", "1a", 0.5378, 0.3421, 0.3678], ["O", "1a", 0.5545, 0.7807, 0.9931], ["O", "1a", 0.7335, 0.293, 0.6456], ["O", "1a", 0.7514, 0.7325, 0.2777], ["O", "1a", 0.7603, 0.6235, 0.5079], ["O", "1a", 0.7799, 0.4408, 0.3937], ["O", "1a", 0.7778, 0.2023, 0.873], ["O", "1a", 0.7821, 0.9997, 0.781], ["O", "1a", 0.7961, 0.8676, 0.0468], ["O", "1a", 0.7959, 0.5644, 0.149], ["O", "1a", 0.8278, 0.1667, 0.4944], ["O", "1a", 0.8357, 0.8675, 0.5961], ["O", "1a", 0.8407, 0.7391, 0.8588], ["O", "1a", 0.8455, 0.5383, 0.7655], ["O", "1a", 0.8389, 0.2925, 0.2508], ["O", "1a", 0.8625, 0.1113, 0.1371], ["O", "1a", 0.8764, -0.0012, 0.3697], ["O", "1a", 0.8886, 0.4441, 0.9935]], "relaxed_in": "r²SCAN+U (U = 1 eV on V)", "before_relaxation": {"source": "a calculated one from the Materials Project", "space_group": "P1", "cell": {"a": 8.36, "b": 10.458, "c": 12.906, "alpha": 66.21, "beta": 82.17, "gamma": 70.12}, "sites": [["Ag", "1a", 0, 0, 0], ["Ag", "1a", 0.0222, 0.6211, 0.2989], ["Ag", "1a", 0.2859, 0.0718, 0.6391], ["Ag", "1a", 0.3349, 0.6654, 0], ["Ag", "1a", 0.6191, 0.7394, 0.6388], ["Ag", "1a", 0.6674, 0.3314, 0.0014], ["Ag", "1a", 0.9517, 0.4043, 0.6403], ["V", "1a", 0.0017, 0.4379, 0.1269], ["V", "1a", 0.2832, 0.6345, 0.5129], ["V", "1a", 0.288, 0.2118, 0.8606], ["V", "1a", 0.3037, 0.782, 0.2383], ["V", "1a", 0.3242, 0.962, 0.3991], ["V", "1a", 0.332, 0.5245, 0.7801], ["V", "1a", 0.3392, 0.1039, 0.1302], ["V", "1a", 0.6137, 0.3009, 0.5096], ["V", "1a", 0.6212, 0.8793, 0.8598], ["V", "1a", 0.6318, 0.4428, 0.2411], ["V", "1a", 0.6545, 0.6277, 0.4004], ["V", "1a", 0.6656, 0.1919, 0.7791], ["V", "1a", 0.6707, 0.7729, 0.1234], ["V", "1a", 0.9467, 0.967, 0.5095], ["V", "1a", 0.9547, 0.5463, 0.8596], ["V", "1a", 0.9634, 0.1104, 0.2409], ["V", "1a", 0.9894, 0.2919, 0.4006], ["V", "1a", 0.9985, 0.8592, 0.779], ["O", "1a", 0.0623, 0.9583, 0.6437], ["O", "1a", 0.0782, 0.4022, 0.2759], ["O", "1a", 0.086, 0.2892, 0.5061], ["O", "1a", 0.1091, 0.1073, 0.3919], ["O", "1a", 0.1111, 0.8687, 0.8711], ["O", "1a", 0.114, 0.6649, 0.781], ["O", "1a", 0.1234, 0.5369, 0.0507], ["O", "1a", 0.1242, 0.2364, 0.1492], ["O", "1a", 0.1613, 0.8331, 0.4931], ["O", "1a", 0.1625, 0.5355, 0.5893], ["O", "1a", 0.1734, 0.4063, 0.8585], ["O", "1a", 0.176, 0.2024, 0.7681], ["O", "1a", 0.1756, 0.9628, 0.2495], ["O", "1a", 0.203, 0.7816, 0.1353], ["O", "1a", 0.2137, 0.6701, 0.3665], ["O", "1a", 0.2228, 0.1136, 0.9954], ["O", "1a", 0.3961, 0.6249, 0.644], ["O", "1a", 0.4113, 0.0683, 0.2748], ["O", "1a", 0.4205, 0.9562, 0.5057], ["O", "1a", 0.4402, 0.7751, 0.3915], ["O", "1a", 0.444, 0.5351, 0.8717], ["O", "1a", 0.4469, 0.3321, 0.7813], ["O", "1a", 0.451, 0.9077, 0.1493], ["O", "1a", 0.4579, 0.2028, 0.0499], ["O", "1a", 0.4951, 0.4997, 0.4929], ["O", "1a", 0.4956, 0.2016, 0.5898], ["O", "1a", 0.5062, 0.0731, 0.8583], ["O", "1a", 0.5096, 0.8694, 0.7673], ["O", "1a", 0.5122, 0.6307, 0.2475], ["O", "1a", 0.5348, 0.4484, 0.1349], ["O", "1a", 0.5413, 0.3372, 0.3661], ["O", "1a", 0.5549, 0.7796, 0.9931], ["O", "1a", 0.7288, 0.2916, 0.6436], ["O", "1a", 0.7434, 0.7344, 0.278], ["O", "1a", 0.752, 0.6225, 0.5069], ["O", "1a", 0.7759, 0.4401, 0.3915], ["O", "1a", 0.777, 0.2028, 0.8709], ["O", "1a", 0.7806, 0.9986, 0.7809], ["O", "1a", 0.7949, 0.8711, 0.0482], ["O", "1a", 0.7967, 0.565, 0.1488], ["O", "1a", 0.828, 0.1663, 0.4925], ["O", "1a", 0.829, 0.8677, 0.5902], ["O", "1a", 0.8402, 0.7389, 0.8583], ["O", "1a", 0.8429, 0.5358, 0.7677], ["O", "1a", 0.8447, 0.2954, 0.2493], ["O", "1a", 0.8672, 0.1148, 0.135], ["O", "1a", 0.8756, 0.0019, 0.3666], ["O", "1a", 0.8914, 0.445, 0.9949]]}}, "notes_on_the_results": {"notes": ["DFT reaches this structure both by itself and after a learned potential has taken the relaxation's first steps. No distortion of lower symmetry was looked for, except any that an order of spins or orbitals brings, so the crystal may be unstable against one.", "Another state ties with parallel spins, which are shown by convention.", "Through its 4 to 6 O, each Ag shares edges with 0 to 2 Ag and 0 to 1 V, and corners with 0 to 2 Ag (Ag–O–Ag 108 to 110°) and 5 to 7 V. Through its 5 to 6 O, each V shares edges with 0 to 1 Ag and 2 to 5 V, and corners with 2 to 3 Ag and 2 to 3 V (V–O–V 114 to 149°).", "The magnetic order is undecided, since the lowest states are too close to rank with confidence. The spins lie 8.2 Å or more apart and hardly couple, so they would be paramagnetic at all but the lowest temperatures.", "Occupations of the d shells' natural orbitals, out of 1 for each spin, with U = 1 eV on V: V1, majority 0.38, 0.34, 0.33, 0.32, 0.30 and minority 0.38, 0.33, 0.31, 0.29, 0.21; V2, 0.39, 0.34, 0.32, 0.30, 0.23 in both spins; V3, 0.37, 0.35, 0.31 × 2, 0.26 in both spins; V4, 0.38, 0.35, 0.32, 0.30, 0.24 in both spins. Other sites are left out.", "The electrons with a U may settle in several states, and this is the lowest that a search found in this cell.", "Whether the band gap is direct is left open, since the calculated cell is nearly 3 copies of a smaller one, whose bands it folds together."]}, "run_times": {"relaxation_and_ground_state": ["The learned potential PET-OMat, first guess at the structure, which DFT may not use (73 atoms): 36 s on 4 vCPUs (AMD EPYC).", "r²SCAN+U single point, 3 runs (73 atoms, spin-polarised): from 5 s (12 k-points) to 14 s (64 k-points) on one H100 GPU, summing to 24 s.", "r²SCAN+U single point, 6 runs (73 atoms): from 34 s (8 k-points, spin-polarised, light settings) to 8.6 min (60 k-points, spin-polarised) on 16 vCPUs, summing to 22 min.", "r²SCAN+U single point (73 atoms, 8 k-points, spin-polarised, light settings): 2.5 min on 4 vCPUs (Intel Xeon Platinum 8488C).", "r²SCAN+U search for the lowest filling of the orbitals, 3 runs (73 atoms, 4 k-points, spin-polarised, light settings): 2.8 to 3.2 min each on 4 vCPUs (AMD EPYC), summing to 9.0 min.", "r²SCAN+U relaxation, 3 runs (73 atoms): from 3.5 min (60 k-points, 2 steps) to 35 min (60 k-points, spin-polarised, 15 steps) on 16 vCPUs (AMD EPYC), summing to 43 min.", "r²SCAN+U relaxation (73 atoms, 24 k-points, 8 steps): 8 s on one H100 GPU.", "r²SCAN+U single point, 8 runs (24 k-points): from 49 s (73 atoms, light settings) to 25 min (146 atoms, spin-polarised) on 16 vCPUs (Intel Xeon), summing to 40 min.", "r²SCAN+U single point, 7 runs (146 atoms, 12 k-points, spin-polarised, light settings): 13 to 28 min each on 16 vCPUs (Intel Xeon), summing to 2.2 h.", "r²SCAN+U single point with band energies, 2 runs (73 atoms, 60 k-points, spin-polarised): 8.3 min (bands at 118 k-points) and 12 min (bands at 15 k-points) on 16 vCPUs.", "r²SCAN+U single point with band energies (73 atoms, 60 k-points, bands at 66 k-points, spin-polarised): 15 s on one H100 GPU.", "Together these used 70 vCPU-hours and 47 s of an H100."]}}